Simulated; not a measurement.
{"formula": "Cs2RbMg2Br7", "space_group": "I4/mmm", "property": "orbital make-up of the electronic states", "method": {"name": "r²SCAN+rVV10, with Löwdin's projections of the states", "program": "our DFT code", "known_error": "In our tests on 61 crystals, our DFT code and VASP agreed within 0.05 eV on a centre and 1 point on a share nine times in ten, but another choice of orbitals often changes a share by 10 to 60% of itself, and typically moves a centre by 0.1 eV, or by 0.3 for an early metal's d and 0.7 for a metal's p."}, "notes": ["Our DFT code projects the states on free atoms' orbitals, made orthogonal by Löwdin's method, and our own script averages over energy, so counts and shares are approximate.", "A shell's centre is the mean energy of the middle 80% of its filled states, over all its element's atoms, and its marks are the means around their 10% and 90% points. Its count includes its share of the bonds, so a formally empty shell has one too.", "Energies are from the valence-band top, and states are counted down to −17 eV. A shell may have gaps between its marks, so its centre is a mean and needn't be a level. Weight in a distant band can pull a mark far out, and the centre too.", "The shares of the highest filled and the lowest empty state are means over any states that are degenerate with them. Those within 0.3 eV can differ, since a flatter band nearby can outweigh that state.", "The empty d shell of Cs isn't projected on, so the other atoms' shares take in part of that weight.", "These states are calculated without spin–orbit coupling, which would split Br 4p, Cs 5p and Rb 4p.", "The remaining notes are on the crystal's structure and ground state.", "The gap of a halide in r²SCAN+rVV10 is typically 25 to 35% too narrow, by our tests."], "caution": "Some of these results are doubtful; see the notes after them.", "values": {"filled_shells": {"Cs 5p": {"electrons_per_atom": 6.0, "centre_eV": -6.65, "lower_mark_eV": -6.7, "upper_mark_eV": -6.6}, "Rb 4p": {"electrons_per_atom": 6.0, "centre_eV": -9.17, "lower_mark_eV": -9.2, "upper_mark_eV": -9.1}, "Br 4p": {"electrons_per_atom": 5.8, "centre_eV": -1.29, "lower_mark_eV": -2.9, "upper_mark_eV": -0.3}}, "shares_within_0.3_eV_of_the_valence_band_top_percent": {"Br 4p": 99, "the rest": 1}, "shares_within_0.3_eV_of_the_conduction_band_bottom_percent": {"Br 4p": 7, "the rest": 93}, "shares_of_the_highest_filled_state_percent": {"Br 4p": 99, "the rest": 1}, "shares_of_the_lowest_empty_state_percent": {"Br 4p": 5, "the rest": 95}}, "structure": {"cell": {"a": 5.327, "c": 28.028}, "sites": [["Cs", "4e", 0, 0, 0.1816], ["Rb", "2a", 0, 0, 0], ["Mg", "4e", 0, 0, 0.404], ["Br", "2b", 0, 0, 0.5], ["Br", "4e", 0, 0, 0.31], ["Br", "8g", 0, 0.5, 0.0916]], "relaxed_in": "r²SCAN+rVV10", "starting_structure": "a calculated one from the Alexandria database"}, "ground_state": {"method": "r²SCAN+rVV10", "program": "our DFT code", "energy_above_hull_meV_per_atom": 27, "magnetic_order": "none"}, "notes_on_the_results": {"notes": ["The highest energy at which Cs 5p holds most of the states is −6.54 eV, and the next band begins 2.10 eV above that. The highest energy at which Rb 4p holds most of the states is −9.09 eV, and the next band begins 2.30 eV above that.", "The rest of the states lies in shells that aren't named, such as most elements' outer s, or in no orbital, as between the atoms. At the conduction-band bottom it is so large that the named shells are a poor description. Most metals' empty p shells aren't projected on, so their neighbours' counts and shares take in part of that weight."]}, "run_times": {"this_property": ["Our DFT code, r²SCAN+rVV10 single point with density of states (12 atoms, 5×5×5 k-mesh, 11×11×11 k-mesh for the density of states): 44 s on 16 vCPUs (Intel Xeon)."]}}